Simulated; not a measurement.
{"formula": "Sb2S3", "space_group": "Pnma", "property": "a dopant's or impurity's charge states, levels and formation energy", "of": {"defect": "Ge on Sb's site", "site": ["Sb", "4c", 0.3524, 0.25, 0.9652]}, "series": ["Guests on Sb's site in Sb2S3 (Pnma)", "Ge on Sb's site in different crystals"], "results": {"r²SCAN+rVV10": {"method": {"name": "r²SCAN+rVV10 supercell at one k-point, searched from several starting structures in PBEsol, corrected for its size, and set against HSE06's band edges, with the energies of the states that are stable or nearly so from a larger supercell of 120 atoms at four k-points", "program": "VASP 6.6.1 for the supercells and the alignment of the band edges, and our DFT code for the host's permittivities, gap in HSE06 and competing phases, with our own scripts for the search, the relaxations and the size correction", "known_error": "As it's run here, 23 levels of single acceptors were 0.20 eV from measured ones on average, or 48% of their mean depth, and mostly too deep. It gave no value for 1 more, which may be the harder ones. The tests of the method as it's run here weren't blind: the calculation, and our rules for which values count, were refined after results on those cases had been seen, though nothing was fitted to them. With earlier builds and no larger supercell, a blind test missed our pass mark on 15 acceptors, whose depths were 0.20 eV from measured ones on average (75% of the mean depth), and mostly too large. Formation energies were checked only for 8 interstitial 3d metals in Si, and were 0.43 eV (16%) from measured ones on average, and mostly too low.", "formation_energies": "They are VASP's, all raised by 0.01 eV, which is our DFT code's difference from it on single points at a charge of −1, each with its own elements. That is because VASP's PAW files here are lighter."}, "values": {"host_band_gap_in_HSE06_eV": 1.83, "stable_charges": [1, -1], "transition_levels": [{"charges": "+1/-1", "above_valence_band_eV": 0.68, "below_conduction_band_eV": 1.15}], "formation_energy_with_fermi_level_at_valence_band_top_eV": {"+1": 0.04, "0": 0.92, "-1": 1.39}, "formation_energy_with_fermi_level_in_mid_gap_eV": 0.47, "growth_for_these_energies": {"favours_the_defect": "most", "chemical_potentials_from_elements_at_0_K_eV": {"Ge": -0.14, "Sb": 0.0}, "in_equilibrium_with": ["elemental Sb", "solid GeS₂ from the Materials Project"]}, "capture_of_a_carrier": {"check_of_the_relaxation_energy": {"method": "r²SCAN+rVV10 in VASP, on its own structures, corrected for each cell's size", "in_the_first_supercell_at_one_k_point_eV": 0.61, "in_120_atoms_with_four_k_points_eV": 0.62}, "charge_before": 0, "captures": "electron", "zero_phonon_line_eV": 1.36, "relaxation_energy_eV": 0.61, "mean_phonon_energy_meV": 25, "huang_rhys_factor": 24.9, "classical_barrier_to_nonradiative_capture_eV": 0.23, "emission_peak_if_radiative_eV": 0.75, "emission_width_at_300_K_eV": 0.43}}, "bader_charges": {"method": "Bader's partition of r²SCAN+rVV10's density in our DFT code, on VASP's structures and spins, in units of e. They are usually much smaller than formal charges.", "by_the_cell's_charge": {"+1": {"guest": 1.38, "atom_that_it_replaces": 1.29, "nearest_neighbours": [{"element": "S", "count": 4, "mean_charge": -0.77, "in_the_perfect_crystal": -0.85}]}, "−1": {"guest": 0.9, "atom_that_it_replaces": 1.29, "nearest_neighbours": [{"element": "S", "count": 5, "mean_charge": -0.87, "in_the_perfect_crystal": -0.86}]}}}, "second_code": {"method": "Our DFT code repeated the stable states in r²SCAN+rVV10 as single points on VASP's structures and spins, with its own PAW files and its own energies of the elements. It then searched each for a lower electronic state, with the spin free and the atoms held. The structures, the band edges, any change in a larger supercell and any hydrogen-like estimate are taken from the first calculation, so those aren't checked.", "levels_above_valence_band": {"(+1/−1)": {"VASP_eV": 0.68, "dft_eV": 0.68, "difference_as_percent_of_the_gap": 0.5}}, "formation_energy_from_the_elements_in_mid_gap": {"VASP_eV": 0.33, "dft_eV": 0.34, "difference_as_percent": 1.8}, "search_by_charge": {"+1": "It found no state more than 0.05 eV lower.", "−1": "It found no state more than 0.05 eV lower."}}, "g0w0": {"method": "Our DFT code ran G₀W₀ from r²SCAN, without spin–orbit coupling, on the host's own cell, with a k-mesh of 4×2×2, and on the defect's closed shells, with the supercell's 60 sites and one k-point. A closed shell's quasiparticle gives the level with the atoms held, and our own code corrects that for the cell's size, taking its charge as a point. VASP's energy of the relaxation that follows is added where an electron leaves, and subtracted where one arrives. A level that takes several electrons at once is the mean of its steps. These levels weren't converged in the cell's size or checked against measurements, and a d or f level can depend strongly on the functional from which G₀W₀ starts.", "host's_gap_eV": 1.91, "levels": {"(+1/−1)": {"r²SCAN+rVV10's_level_as_percent_of_HSE06's_gap": 37, "G₀W₀'s_level_above_its_valence_band_eV": 0.71, "as_percent_of_its_gap": 37, "steps": [{"from_charge": 1, "to_charge": 0, "G₀W₀'s_level_with_the_atoms_held_eV": 2.05, "r²SCAN+rVV10's_relaxation_energy_eV": 1.0, "change_in_a_larger_supercell_eV": -0.02}, {"from_charge": -1, "to_charge": 0, "G₀W₀'s_level_with_the_atoms_held_eV": -0.02, "r²SCAN+rVV10's_relaxation_energy_eV": 0.4}]}}}}, "HSE06": {"method": {"name": "HSE06 supercell at one k-point, with the atoms relaxed from where r²SCAN+rVV10 left them after a search in PBEsol, and corrected for its size, with r²SCAN+rVV10's changes of energy in a larger supercell of 120 atoms at four k-points", "program": "Our DFT code, after the semilocal runs in VASP 6.6.1, with our own scripts for the search, the relaxations and the size correction", "known_error": "As it's run here, 22 levels of single acceptors were 0.12 eV from measured ones on average, or 29% of their mean depth. It gave no value for 2 more, which may be the harder ones. The tests of the method as it's run here weren't blind: the calculation, and our rules for which values count, were refined after results on those cases had been seen, though nothing was fitted to them."}, "values": {"host_band_gap_eV": 1.84, "stable_charges": [1, -1], "transition_levels": [{"charges": "+1/-1", "above_valence_band_eV": 0.72, "below_conduction_band_eV": 1.11}]}}, "DD-RSH-CAM": {"method": {"name": "DD-RSH-CAM supercell at one k-point, with the atoms relaxed from where r²SCAN+rVV10 left them after a search in PBEsol, and corrected for its size, with r²SCAN+rVV10's changes of energy in a larger supercell of 120 atoms at four k-points", "program": "Our DFT code, after the semilocal runs in VASP 6.6.1, with our own scripts for the search, the relaxations and the size correction", "known_error": "As it's run here, 20 levels of single acceptors were 0.53 eV from measured ones on average, or 122% of their mean depth, and mostly too deep. We count that as a miss. It gave no value for 4 more, which may be the harder ones. The tests of the method as it's run here weren't blind: the calculation, and our rules for which values count, were refined after results on those cases had been seen, though nothing was fitted to them."}, "values": {"host_band_gap_eV": 1.81, "stable_charges": [1, -1], "transition_levels": [{"charges": "+1/-1", "above_valence_band_eV": 0.74, "below_conduction_band_eV": 1.07}]}}}, "agreement": "The functionals r²SCAN+rVV10, HSE06 and DD-RSH-CAM agree that this defect can turn positive (a donor level) or negative (an acceptor level), and that it is stable at a charge of +1 and −1. A level counts here however deep it is, and needn't dope the crystal. The one level that can be compared is (+1/−1): r²SCAN+rVV10, HSE06 and DD-RSH-CAM put it 37%, 39% and 41% of the way up their gaps, and differ by 4% of the gap. These results aren't independent: the hybrids start from r²SCAN+rVV10's structures and spins, or from each other's, and try no other charge, and r²SCAN+rVV10 takes HSE06's band edges.", "formation_energy_from_the_elements_in_mid_gap": {"about": "The guest comes from its element at 0 K, and any atom that it replaces returns to its own, so no compound limits their chemical potentials. The Fermi level is in the middle of HSE06's gap, and each method has its own lowest charge there. The elements have r²SCAN's structures and magnetic orders in each method, but for weak moments and moves worth under 0.05 eV, and any change that r²SCAN found in a larger supercell is added in each. Unless it's noted otherwise, the r²SCAN and rev-vdW-DF2 values are VASP's, shifted by our DFT code's difference from it on single points in r²SCAN. The HSE06 value comes from the same code and supercells as its levels, with no dispersion forces. The rev-vdW-DF2 value comes from single points in VASP on r²SCAN's structures and spins, at each charge within 0.5 eV of the lowest in r²SCAN. HSE06's and rev-vdW-DF2's formation energies haven't been checked against measurements.", "r²SCAN+rVV10": {"program": "VASP, shifted towards our DFT code", "charge": -1, "energy_eV": 0.34}, "HSE06": {"program": "our DFT code", "charge": -1, "energy_eV": 0.23, "by_charge_with_fermi_level_at_valence_band_top_eV": {"+1": -0.3, "−1": 1.15}}, "rev-vdW-DF2": {"program": "VASP, shifted towards our DFT code", "charge": -1, "energy_eV": 0.12}, "agreement": {"on_the_sign": "they agree", "spread_eV": 0.22, "spread_as_percent_of_the_mean_size": 96}}, "explaining_quantities": {"about": "These are for the first supercell, and the charges that came out stable, except those whose energy is only an estimate. Each functional relaxes from the last one's structure, and stops once it's predicted to gain under 8 meV more (16 in r²SCAN, after its first step), so distances may be a few hundredths of an Å off its own minimum, or still the last one's. One k-point can split bonds that should be equal, by as much as 6% for a soft centre in a narrow gap, and so a splitting of that size doesn't show a real distortion. A guest's move off its site may be false too. Orbitals are Kohn–Sham ones at the supercell's one k-point, which misses the band edges, and count from that functional's own valence-band top with no correction for the cell's charge, so they aren't transition levels. The nearest atoms needn't all be bonded.", "host_band_edges_on_r²SCAN+rVV10's_structure_with_the_mean_potentials_aligned": {"r²SCAN+rVV10": {"valence_band_top_eV": 0.0, "conduction_band_bottom_eV": 1.45}, "HSE06": {"valence_band_top_eV": -0.23, "conduction_band_bottom_eV": 1.6}}, "host_static_permittivity_in_r²SCAN_principal_values": [11.1, 76.5, 126.2], "r²SCAN+rVV10": {"moments_and_shares": "within VASP's atomic spheres", "nearest_atoms_of_the_replaced_atom_Å": {"S": [2.47, 2.68, 2.68, 2.84, 2.84]}, "by_charge": {"+1": {"nearest_atoms_Å": {"S": [2.2, 2.26, 2.26, 2.29], "Sb": [3.46]}, "guest_off_its_site_Å": 0.97, "largest_move_of_a_host_atom_Å": 0.72, "the_cell's_moment_μB": 0, "highest_filled_orbital": {"eV": -0.12, "percent_on_the_guest": 0}, "lowest_empty_orbital": {"eV": 1.53, "percent_on_the_guest": 19}}, "-1": {"no_atom_moved_in_this_functional": true, "nearest_atoms_Å": {"S": [2.4, 2.64, 2.65, 2.82, 2.85]}, "guest_off_its_site_Å": 0.04, "largest_move_of_a_host_atom_Å": 0.08, "the_cell's_moment_μB": 0, "highest_filled_orbital": {"eV": -0.02, "percent_on_the_guest": 18}, "lowest_empty_orbital": {"eV": 1.79, "percent_on_the_guest": 0}}}}, "HSE06": {"moments_and_shares": "Hirshfeld's and Voronoi's, in our DFT code", "nearest_atoms_of_the_replaced_atom_Å": {"S": [2.44, 2.67, 2.67, 2.82, 2.83]}, "by_charge": {"+1": {"nearest_atoms_Å": {"S": [2.19, 2.25, 2.26, 2.27], "Sb": [3.42]}, "guest_off_its_site_Å": 0.99, "largest_move_of_a_host_atom_Å": 0.72, "the_cell's_moment_μB": 0, "highest_filled_orbital": {"eV": -0.17, "percent_on_the_guest": 0}, "lowest_empty_orbital": {"eV": 2.01, "percent_on_the_guest": 6}}, "-1": {"nearest_atoms_Å": {"S": [2.37, 2.63, 2.65, 2.82, 2.85]}, "guest_off_its_site_Å": 0.03, "largest_move_of_a_host_atom_Å": 0.09, "the_cell's_moment_μB": 0, "highest_filled_orbital": {"eV": -0.08, "percent_on_the_guest": 13}, "lowest_empty_orbital": {"eV": 2.2, "percent_on_the_guest": 0}}}}, "DD-RSH-CAM": {"moments_and_shares": "Hirshfeld's and Voronoi's, in our DFT code", "nearest_atoms_of_the_replaced_atom_Å": {"S": [2.44, 2.67, 2.67, 2.82, 2.83]}, "by_charge": {"+1": {"nearest_atoms_Å": {"S": [2.19, 2.25, 2.26, 2.27], "Sb": [3.42]}, "guest_off_its_site_Å": 0.99, "largest_move_of_a_host_atom_Å": 0.72, "the_cell's_moment_μB": 0, "highest_filled_orbital": {"eV": -0.18, "percent_on_the_guest": 0}, "lowest_empty_orbital": {"eV": 1.99, "percent_on_the_guest": 5}}, "-1": {"nearest_atoms_Å": {"S": [2.38, 2.63, 2.65, 2.82, 2.84]}, "guest_off_its_site_Å": 0.03, "largest_move_of_a_host_atom_Å": 0.09, "the_cell's_moment_μB": 0, "highest_filled_orbital": {"eV": -0.07, "percent_on_the_guest": 15}, "lowest_empty_orbital": {"eV": 2.18, "percent_on_the_guest": 0}}}}}, "structure": {"host": {"relaxed_in": "r²SCAN+rVV10", "relaxed_by": "our DFT code", "cell": {"a": 11.467, "b": 3.841, "c": 11.223}, "sites": [["Sb", "4c", 0.029, 0.25, 0.1735], ["Sb", "4c", 0.3524, 0.25, 0.9652], ["S", "4c", 0.0497, 0.25, 0.6223], ["S", "4c", 0.2047, 0.25, 0.3092], ["S", "4c", 0.3759, 0.25, 0.561]], "starting_structure": "a calculated one from the Materials Project"}, "defect_in_r²SCAN+rVV10": {"supercell_vectors_Å": [[0.0, 0.0, -11.223], [0.0, -11.467, 0.0], [-11.522, 0.0, 0.0]], "the_16_nearest_atoms_from_the_guest_by_charge_Å": {"+1": [["S", 0.3, 2.07, -0.67], ["S", -1.6, -1.11, -1.16], ["S", 1.86, -1.04, -0.77], ["S", -1.05, 0.35, 2.0], ["Sb", -1.41, 2.83, 1.41], ["Sb", -1.67, 1.03, -2.86], ["Sb", 2.22, 0.89, -2.58], ["S", 2.34, 0.66, 2.54], ["Sb", -3.51, -0.62, 0.6], ["S", 0.28, -0.2, -3.87], ["S", -3.5, 1.72, -0.26], ["S", -1.59, -3.17, 1.75], ["Sb", 2.43, 2.96, 1.58], ["Sb", 4.08, -0.43, 0.92], ["S", 2.26, -3.14, 1.78], ["S", 4.19, 1.73, -0.25]], "-1": [["S", 0.01, 2.2, -0.96], ["S", -1.89, -0.7, -1.7], ["S", 1.9, -0.72, -1.7], ["S", -1.91, 1.09, 1.78], ["S", 1.93, 1.09, 1.79], ["S", 1.93, -2.65, 1.09], ["S", -1.95, -2.65, 1.09], ["Sb", -3.78, -0.04, 0.01], ["Sb", 3.79, -0.06, 0.0], ["Sb", -1.88, 3.32, 0.75], ["Sb", 1.91, 3.31, 0.74], ["Sb", 1.91, 1.26, -3.22], ["Sb", -1.92, 1.27, -3.23], ["S", 0.0, -1.73, 3.87], ["Sb", -0.01, -3.73, 2.34], ["Sb", 0.03, 2.02, 4.04]]}}}, "notes": {"on all the methods": ["Charges from +1 to −1 were calculated, in a supercell of 60 atoms whose images lie 11.2 Å apart. There, at one mean-value k-point, away from Γ, VASP relaxed 52 defect structures with PBEsol, and then, with r²SCAN+rVV10, the best at each charge that the defect held. A relaxation stops, often at its first step in the second functional, once it is predicted to gain under 4 meV more in the first or 8 meV in the second (16 after its first step), and that gain is counted. One that runs out of steps may have up to 50 meV left. The size correction (after Kumagai and Oba) uses a static permittivity of 11 to 126 by axis. Of the structures in PBEsol, 20 began from random distortions on the reported site, at charges of +1, 0 and −1. Where PBEsol left other forms near the best there, the lowest few were relaxed in r²SCAN+rVV10 too. Last, four in PBEsol began from the best structure of a nearby charge. That stage, with its finds carried to nearby charges, lowered the first supercell's own state by 0.18 eV at +1. Each of two sites of Sb had its own search through the charges. The numbers here are for the site Sb2, on which the defect costs least in r²SCAN+rVV10, to within 0.05 eV, at a charge of +1.", "The levels on the other site are only for information, and are from r²SCAN+rVV10's energies in the first supercell, counted from HSE06's valence-band top. On Sb1 it costs 0.01 eV less in mid-gap, and has (+1/−1) at 0.55 eV.", "Only the nearest neighbours are listed, so longer bonds may be left out.", "An element's sites are numbered in the order in which the structure lists them.", "Every value leaves out spin–orbit coupling, which in r²SCAN+rVV10 narrows the host's gap by 0.06 eV (4%).", "The host was relaxed with its symmetry kept. On a coarser k-mesh that both codes took, VASP's gap with the supercell's PAW files differs from our DFT code's in HSE06 by −0.042 eV (−2.3%), and in DD-RSH-CAM by −0.082 eV (−4.5%). The conduction-band bottom is set by our DFT code's gap, so depths below it from VASP's cells would change by as much against VASP's own.", "DD-RSH-CAM's share of exact exchange comes from the electronic permittivity in r²SCAN, and wasn't made self-consistent. Fitted to the screening in the random-phase approximation on r²SCAN's bands, its inverse range is 1.24 Å⁻¹.", "The search can still miss a lower structure. In 91 settled defects of a random sample, twelve further random starting structures at each charge that they held lowered the least energy at some Fermi level by over 0.1 eV in 11, in r²SCAN's first supercell. The median of those falls was 0.4 eV (17% of the gap), and the largest 1.9 eV. Counting unstable charges too, 27 of 424 states fell by over 0.1 eV. This record's values include no such further random structures.", "At a charge of +1, the stage with random starts replaced the search's earlier state, for a gain of under 0.5 eV. That earlier state didn't go on to any larger supercell or hybrid, where it could be the lower. ", "To scale any error here, 0.1 eV is 5.5% of this crystal's gap in HSE06. The tests and other runs of ours that the methods' notes cite mostly used earlier builds of the programs."], "on r²SCAN+rVV10": ["Aligned by the mean electrostatic potential, HSE06's valence-band top lies 0.23 eV below r²SCAN+rVV10's, and its conduction-band bottom 0.15 eV above r²SCAN+rVV10's, whose gap is 1.45 eV with the supercell's settings. Unless it is said below, a deep level stays put while those edges move, so its depth changes by that edge's shift.", "With r²SCAN+rVV10, VASP also relaxed the states that are stable or nearly so in a larger supercell, of 120 atoms whose images lie 16.0 Å apart, and corrected them likewise. That changed their energies by +0.01 eV at +1, −0.01 eV at 0, −0.01 eV at 0 with the hole trapped and −0.01 eV at −1. In that cell they and the perfect crystal were last relaxed with four k-points in place of one, which by itself changed their energies by up to 0.01 eV, except that a state with a trapped or a widely spread carrier kept one, and takes that change from a state without it. The results include those changes, while the structures and the relaxation that follows a capture are the first cell's. Any other charge takes the change of the nearest one that was repeated without a trapped carrier. Counting from the valence-band top, the first cell alone gave (+1/−1) at 0.68 eV.", "The level (+1/−1) takes more than one electron at once (negative U), and there the charge 0 lies 0.21 eV higher.", "At a charge of −1, it has 5 S at 2.40 to 2.85 Å, where Sb had 5 S at 2.47 to 2.84 Å. At a charge of +1, it has 4 S at 2.20 to 2.29 Å, where Sb had 5 S at 2.47 to 2.84 Å (of which 1 S is now 3.52 Å away), and lies 1.0 Å off the site, and one S atom has moved 0.7 Å towards the defect's site.", "At a charge of 0 the defect can capture an electron from the conduction-band bottom, which frees 1.36 eV. The atoms then move, by 4.8 amu^½ Å in mass-weighted distance, and give 0.61 eV to phonons, so the emission peaks at 0.75 eV. Of that relaxation, 0.14 eV is the correction for the cell's size, mostly for the ions' polarisation beyond it. The motion and its forces are only those within the cell. By the forces that set off that motion, the phonons' mean energy is 25 meV, and so the Huang–Rhys factor is 25. That makes the band 0.29 eV wide at half its height in the cold, and 0.43 eV at 300 K. The two states' parabolas cross 0.23 eV up, which is the classical barrier to capture without light. Any error in HSE06's gap passes into these energies. This capture is at the level (0/−1), 0.47 eV above the valence-band top and 1.36 eV below the conduction-band bottom. That isn't among the levels above, since the state at a charge of 0 misses being stable by 0.21 eV where it comes nearest. In that state, with one unpaired electron and 46% of the atoms' spin on one Ge and one S, it has 5 S at 2.29 to 2.73 Å, where Sb had 5 S at 2.47 to 2.84 Å, and lies 0.4 Å off the site. Stiff modes rule the phonons' mean energy, so the Huang–Rhys factor is a lower bound. In our tests of an earlier version of this method in GaN, emission peaks were 0.15 to 0.9 eV too low, or 4 to 26% of its gap.", "With the Fermi level less than 0.44 eV below the conduction-band bottom its energy is below zero, so it would form until it had pushed the Fermi level back.", "The chemical potentials rest on energies at 0 K in r²SCAN+rVV10, by our DFT code, of the elements, the host and any competing phases, each relaxed within its symmetry and searched for lower magnetic states in small cells. Those phases were picked from lists of known and predicted crystals by earlier calculations and learned potentials' estimates, so one may have been missed. Unmeasured cells that seem to be only the host with a little of the guest weren't counted."], "on HSE06": ["Our DFT code then relaxed the perfect cell and four of the defect's structures in HSE06, on the same lattice but without dispersion forces. The perfect cell's atoms moved by up to 0.03 Å, which gained 0.14 eV, and the defect's structures were given the same moves beforehand. The valence-band top and the gap of 1.84 eV are HSE06's by our DFT code for the crystal's own cell, whose atoms were relaxed likewise, but on a k-mesh and with its symmetry kept. That widened the gap by 0.01 eV.", "At each structure's end our DFT code searched for a lower electronic state, with the net spin free. The atoms were held in that search, so it can miss a state that is lower only once they have moved. For the states that count it found none more than 0.03 eV lower.", "With r²SCAN+rVV10, VASP also relaxed the states that are stable or nearly so in a larger supercell, of 120 atoms whose images lie 16.0 Å apart, and corrected them likewise. That changed their energies by +0.01 eV at +1, −0.01 eV at 0 and −0.01 eV at −1. In that cell they and the perfect crystal were last relaxed with four k-points in place of one, which by itself changed their energies by up to 0.01 eV, except that a state with a trapped or a widely spread carrier kept one, and takes that change from a state without it. HSE06 wasn't run in that cell, and its energies at those charges are given the same changes. Any other charge takes the change of the nearest one that was repeated without a trapped carrier. Where its own hole is spread and not trapped, that state takes the change of the one without it.", "As the Fermi level rises through the gap, the defect's charge goes from +1 to −1. (+1/−1) lies 0.72 eV above the valence-band top and 1.11 eV below the conduction-band bottom. It takes more than one electron at once (negative U), and there the charge 0 lies 0.32 eV higher.", "Counting from the valence-band top, the study from r²SCAN+rVV10's energies, in HSE06's gap of 1.83 eV on r²SCAN's structure, has (+1/−1) at 0.67 eV.", "At a charge of −1, it has 5 S at 2.37 to 2.85 Å, where Sb had 5 S at 2.43 to 2.83 Å. At a charge of +1, it has 4 S at 2.19 to 2.27 Å, where Sb had 5 S at 2.43 to 2.83 Å (of which 1 S is now 3.51 Å away), and lies 1.0 Å off the site, and 3 S atoms have moved 0.6 to 0.7 Å off their sites.", "The defect's own relaxation in HSE06 gained 0.04 eV at +1, 0.01 eV at 0 and 0.01 eV at −1.", "The following capture's numbers are only for information, and aren't settled, since one of its two states isn't counted as stable. At a charge of 0 the defect can capture an electron from the conduction-band bottom, which frees 1.43 eV. The atoms then move, by 4.9 amu^½ Å in mass-weighted distance, and give 0.72 eV to phonons, so the emission peaks at 0.71 eV. Of that relaxation, 0.15 eV is the correction for the cell's size, mostly for the ions' polarisation beyond it. The motion and its forces are only those within the cell. By the forces that set off that motion, the phonons' mean energy is 27 meV, and so the Huang–Rhys factor is 27. That makes the band 0.33 eV wide at half its height in the cold, and 0.47 eV at 300 K. The two states' parabolas cross 0.17 eV up, which is the classical barrier to capture without light. Any error in HSE06's gap passes into these energies. This capture is at the level (0/−1), 0.41 eV above the valence-band top and 1.43 eV below the conduction-band bottom. That isn't among the levels above, since the state at a charge of 0 misses being stable by 0.32 eV where it comes nearest. In that state, with one unpaired electron and 31% of the atoms' spin on one Ge, it has 5 S at 2.26 to 2.71 Å, where Sb had 5 S at 2.43 to 2.83 Å, and lies 0.4 Å off the site."], "on DD-RSH-CAM": ["Our DFT code then relaxed the perfect cell and four of the defect's structures in DD-RSH-CAM, on the same lattice but without dispersion forces. The perfect cell's atoms moved by up to 0.03 Å, which gained 0.10 eV, and the defect's structures were given the same moves beforehand. The valence-band top and the gap of 1.81 eV are DD-RSH-CAM's by our DFT code for the crystal's own cell, whose atoms were relaxed likewise, but on a k-mesh and with its symmetry kept. That widened the gap by 0.01 eV. DD-RSH-CAM's share of exact exchange falls from 100% at short range to 9% at long range, which is the inverse of the crystal's electronic permittivity, and is half way between at 0.4 Å.", "At each structure's end our DFT code searched for a lower electronic state, with the net spin free. The atoms were held in that search, so it can miss a state that is lower only once they have moved. For the states that count it found none more than 0.03 eV lower.", "With r²SCAN+rVV10, VASP also relaxed the states that are stable or nearly so in a larger supercell, of 120 atoms whose images lie 16.0 Å apart, and corrected them likewise. That changed their energies by +0.01 eV at +1, −0.01 eV at 0 and −0.01 eV at −1. In that cell they and the perfect crystal were last relaxed with four k-points in place of one, which by itself changed their energies by up to 0.01 eV, except that a state with a trapped or a widely spread carrier kept one, and takes that change from a state without it. DD-RSH-CAM wasn't run in that cell, and its energies at those charges are given the same changes. Any other charge takes the change of the nearest one that was repeated without a trapped carrier. Where its own hole is spread and not trapped, that state takes the change of the one without it.", "As the Fermi level rises through the gap, the defect's charge goes from +1 to −1. (+1/−1) lies 0.74 eV above the valence-band top and 1.07 eV below the conduction-band bottom. It takes more than one electron at once (negative U), and there the charge 0 lies 0.29 eV higher.", "Counting from the valence-band top, the study from r²SCAN+rVV10's energies, in HSE06's gap of 1.8 eV, has (+1/−1) at 0.67 eV. That puts (+1/−1) 1.15 eV below HSE06's conduction-band bottom.", "At a charge of −1, it has 5 S at 2.38 to 2.84 Å, where Sb had 5 S at 2.44 to 2.83 Å. At a charge of +1, it has 4 S at 2.19 to 2.27 Å, where Sb had 5 S at 2.44 to 2.83 Å (of which 1 S is now 3.51 Å away), and lies 1.0 Å off the site, and 3 S atoms have moved 0.6 to 0.7 Å off their sites.", "The defect's own relaxation in DD-RSH-CAM gained 0.03 eV at +1, 0.01 eV at 0 and 0.01 eV at −1.", "The following capture's numbers are only for information, and aren't settled, since one of its two states isn't counted as stable. At a charge of 0 the defect can capture an electron from the conduction-band bottom, which frees 1.36 eV. The atoms then move, by 4.8 amu^½ Å in mass-weighted distance, and give 0.70 eV to phonons, so the emission peaks at 0.66 eV. Of that relaxation, 0.14 eV is the correction for the cell's size, mostly for the ions' polarisation beyond it. The motion and its forces are only those within the cell. By the forces that set off that motion, the phonons' mean energy is 26 meV, and so the Huang–Rhys factor is 27. That makes the band 0.32 eV wide at half its height in the cold, and 0.47 eV at 300 K. The two states' parabolas cross 0.16 eV up, which is the classical barrier to capture without light. Any error in DD-RSH-CAM's gap passes into these energies. This capture is at the level (0/−1), 0.45 eV above the valence-band top and 1.36 eV below the conduction-band bottom. That isn't among the levels above, since the state at a charge of 0 misses being stable by 0.29 eV where it comes nearest. In that state, with one unpaired electron and 31% of the atoms' spin on one Ge, it has 5 S at 2.26 to 2.71 Å, where Sb had 5 S at 2.44 to 2.83 Å, and lies 0.4 Å off the site."]}, "run_times": ["HSE06 single point, with a search for lower states, in our DFT code, 2 runs (60 atoms): 124 to 132 s each on 8 vCPUs (AMD EPYC).", "HSE06 relaxation, with a search for lower states, in our DFT code (60 atoms): 11 s on one H100.", "HSE06 band edges of the host in our DFT code, 2 runs (20 atoms): 21 to 49 s each on 16 vCPUs (AMD EPYC, Intel Xeon).", "HSE06 relaxation of the host's own cell in our DFT code (20 atoms): 162 s on 8 vCPUs (Intel Xeon).", "HSE06 relaxation, with a search for lower states, in our DFT code, 4 runs (60 atoms): 259 to 529 s each on 8 vCPUs (AMD EPYC, Intel Xeon).", "DD-RSH-CAM single point, with a search for lower states, in our DFT code, 2 runs (60 atoms): 174 to 189 s each on 8 vCPUs (AMD EPYC).", "DD-RSH-CAM relaxation, with a search for lower states, in our DFT code, 5 runs (60 atoms): 157 to 551 s each on 8 vCPUs (AMD EPYC).", "DD-RSH-CAM band edges of the host in our DFT code, 2 runs (20 atoms): 25 to 55 s each on 16 vCPUs (AMD EPYC, Intel Xeon).", "DD-RSH-CAM relaxation of the host's own cell in our DFT code (20 atoms): 129 s on 8 vCPUs (AMD EPYC).", "HSE06 single point of a reference in our DFT code, 2 runs (2 atoms): 16 to 18 s each on 8 vCPUs (AMD EPYC).", "r²SCAN+rVV10 single point, with a search for lower states, in our DFT code, 3 runs (60 atoms): 37 to 86 s each on 8 vCPUs (AMD EPYC, Intel Xeon).", "r²SCAN+rVV10 single point of a reference in our DFT code, 2 runs (2 atoms): 5 s each on 8 vCPUs (Intel Xeon).", "G₀W₀ of the host in our DFT code (20 atoms): 157 s on 16 vCPUs (Intel Xeon).", "G₀W₀ of a doped supercell in our DFT code, 2 runs (60 atoms): 85 to 95 s each on 16 vCPUs (AMD EPYC, Intel Xeon)."]}